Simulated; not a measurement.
{"formula": "LiSbS2", "space_group": "C2/c", "property": "refractive index and optical absorption", "method": {"name": "r²SCAN by independent particles, moved to HSE06's gap, without excitons, local fields, phonons or spin–orbit coupling", "program": "dft", "known_error": "In our tests on 54 crystals with direct gaps over 1.2 eV, it missed the refractive index measured below the gap by 3% on average, while Abbe numbers were about a quarter too high, and absorption near the edge was often only half the measured."}, "notes": ["If p, d or f levels of Sb form a band edge, spin–orbit coupling mixes them, which can brighten a weak or forbidden transition, though not one that parity forbids, and can shrink the spread between polarisations.", "Coordinates of k are in the reciprocal axes of the conventional cell.", "The remaining notes are on the crystal's structure and ground state.", "A real form can lie above another if it is made at high pressure or temperature. DFT can also misrank two forms, as r²SCAN puts rutile above anatase, and hcp Co above bcc."], "caution": "Some of these results are doubtful; see the notes after them.", "structure": {"cell": {"a": 7.962, "b": 7.979, "c": 6.721, "beta": 126.03}, "sites": [["Li", "4e", 0, 0.1262, 0.25], ["Sb", "4e", 0, 0.6441, 0.25], ["S", "8f", 0.2288, 0.1531, 0.7422]], "relaxed_in": "r²SCAN", "starting_structure": "a calculated one from the Materials Project"}, "values": {"refractive_index_at_long_wavelengths": 3.09, "electronic_permittivity": 9.57, "refractive_index_at_589_nm": 3.6, "refractive_index_at_589_nm_by_polarisation": {"at 13° from c": 3.5, "along b": 3.58, "at 49° from a": 3.71}, "birefringence_at_long_wavelengths": 0.359, "birefringence_at_589_nm": 0.206, "abbe_number": null, "onset_of_direct_absorption_at_1_per_μm_eV": 1.28, "onset_above_band_gap_eV": 0.39, "onset_of_direct_absorption_at_10_per_μm_eV": 2.04, "direct_absorption_at_589_nm_per_μm": 13, "efficiency_of_an_ideal_solar_cell_0.5_μm_thick_by_direct_absorption_percent": 21.2}, "ground_state": {"method": "r²SCAN", "program": "dft", "energy_above_hull_meV_per_atom": 15, "magnetic_order": "none"}, "notes_on_the_results": {"notes": ["Every transition is moved up by 0.28 eV, which makes the least direct gap 1.00 eV, as in HSE06. The band gap in HSE06 is 0.89 eV, and without phonons nothing is absorbed between the two.", "The transition across r²SCAN's least direct gap, at the zone-boundary point k = (0, 1, 0), is forbidden or nearly so: its Kane energy 2|p|²/m is under 0.01 eV. The first transition at that point whose mean Kane energy is 1 eV or more lies 0.68 eV higher.", "Some polarisation reaches 1 per μm at 1.15 eV, and at 2.00 eV all of them do, a spread of 0.84 eV. The first polarisation lies at 13° from a and the last nearly perpendicular to the ab plane, 85° apart.", "Up to 8 eV, the mean ε₂, smoothed, has a peak of 14 at 3.5 eV.", "Light of 589 nm lies above the direct gap, so the index there is the real part of a complex one, which we haven't tested and which can change fast with the wavelength. The mean index rises by 0.0620 from 656 to 486 nm, for an Abbe number of 41.8, which doesn't count, since the crystal absorbs at or near those wavelengths.", "Sunlight (AM1.5G) offers 52.1 mA/cm² above the band gap of 0.89 eV, of which a film 500 nm thick on a mirror, with no reflection at its front, absorbs 38.7 by direct transitions. With only the radiative loss of a perfect absorber with that gap, a film's efficiency would be 21.2%.", "Spin–orbit coupling, which is left out, narrows the least direct gap by 0.09 eV, and may move the onsets by as much.", "The onsets share the error of HSE06's gap. In our tests on 27 semiconductors to which it gave under 1 eV, HSE06 missed the measured gap by 0.2 eV on average.", "The remaining notes are on the crystal's structure and ground state.", "The crystal lies 15 meV per atom above another structure of this formula, one from our own calculations in space group Pnma.", "Without spin–orbit coupling, a narrow gap in r²SCAN of a compound of Sb, Te, Hg or Tl can be too wide as well as too narrow."]}, "run_times": {"this_property": ["HSE06 single point with band energies (8 atoms, 100 k-points, bands at 4 k-points): 16 s on 16 vCPUs (AMD EPYC).", "r²SCAN single point with independent-particle optics, 2 runs (8 atoms, 200 k-points): 11 s (1 k-point for the optics, 13 empty bands) and 5.9 min (34 empty bands) on 4 vCPUs (AMD EPYC).", "Together these used 29 vCPU-minutes."]}}